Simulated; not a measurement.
{"formula": "MoFe2B4", "space_group": "Immm", "property": "surface energy and work function", "of": {"face": "(0 0 1)", "termination": "Fe, with B at 0.44 Å beneath it as cut"}, "method": {"name": "r²SCAN on a slab", "program": "dft", "known_error": "In our r²SCAN tests on four faces of Fe and Ni, work functions were 0.25 to 1.0 eV too low, and Fe's mean surface energy matched measurement; other magnets' are untested."}, "notes": ["The slab was started in the crystal's magnetic order, and no other was tried at the face.", "The surface stress is rough: in our test on one face of a metal, it went from 0.8 to 1.9 N/m with the mesh and the thickness.", "The moments are sizes, for each element's outermost atoms, however deep those lie. Each is within a sphere whose radius is about 0.4 of its atom's shortest bond, so a change in that bond at the face changes the value by that alone.", "The cut breaks 43.4 Fe–Fe (2.71 to 2.73 Å) and 21.7 Fe–B (2.11 Å) bonds per nm², for the two new faces together.", "The slab is bare and stoichiometric. A learned potential (PET-OMat) chose its cut and starting positions, from which r²SCAN relaxed it. A reconstruction may have been missed, and no other thickness was tried.", "The remaining notes are on the crystal's structure and ground state.", "r²SCAN puts the magnetic metals Cr, Fe and Co too low in energy beside many of their compounds, so one that has been made can seem unstable, most of all where that element is among its competing phases.", "r²SCAN can give a metal moments that are too large, or that the real one lacks, and can choose the wrong order."], "caution": "The crystal's structure or ground state is in some doubt; see the notes after the results.", "structure": {"cell": {"a": 2.968, "b": 3.103, "c": 12.72}, "sites": [["Mo", "2a", 0, 0, 0], ["Fe", "4j", 0.5, 0, 0.1842], ["B", "4i", 0, 0, 0.4273], ["B", "4j", 0.5, 0, 0.3504]], "relaxed_in": "r²SCAN", "starting_structure": "a calculated one from the Materials Project", "slab": {"atoms": 28, "thickness_A": 12.7, "surface_cell": {"a": 2.97, "b": 6.21, "gamma": 90.0}}}, "values": {"surface_energy_J_per_m2": 2.17, "work_function_eV": 4.21, "tensile_surface_stress_averaged_over_directions_N_per_m": 2.4, "outer_atoms_move_out_from_slab_middle_A": {"Fe": -0.02}, "moment_within_spheres_of_topmost_atoms_μB": {"Fe": 2.28}, "their_moment_within_spheres_in_the_crystal_μB": {"Fe": 1.92}}, "ground_state": {"method": "r²SCAN", "program": "dft", "energy_above_hull_meV_per_atom": 30, "magnetic_order": "antiferromagnetic"}, "notes_on_the_results": {"notes": ["The remaining notes are on the crystal's structure and ground state.", "In its magnetic order, a distortion strains the crystal by up to 0.2%, which is averaged out in the structure that is given."]}, "run_times": {"this_property": ["The learned potential PET-OMat, first guess at the structure, which DFT may not use (14 atoms): 9 s on 4 vCPUs (AMD EPYC).", "The learned potential PET-OMat, screening and relaxations of candidate slabs, 4 runs: from 35 s (at most 168 atoms, 2 faces) to 1.8 min (at most 96 atoms, 11 faces) on 16 vCPUs, summing to 4.1 min.", "r²SCAN relaxation in a fixed cell, 4 runs (spin-polarised, cell with vacuum): from 37 s (28 atoms, 78 k-points, 4 steps) to 4.9 min (84 atoms, 30 k-points, 7 steps) on 16 vCPUs (AMD EPYC), summing to 11 min.", "r²SCAN single point, 8 runs (spin-polarised): from 31 s (28 atoms, 171 k-points, cell with vacuum) to 4.5 min (84 atoms, 63 k-points, cell with vacuum) on 16 vCPUs (AMD EPYC), summing to 18 min.", "Together these used 8.9 vCPU-hours.", "These runs were for 4 cuts of its faces together."]}}